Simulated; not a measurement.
{"formula": "LaB6", "space_group": "Pm-3m", "property": "the thermal expansion, the Grüneisen parameter, and the volume and bulk modulus when warm", "method": {"name": "quasi-harmonic phonons, starting from the crystal as relaxed in r²SCAN", "program": "The DFT code; the learned potential PET-MAD; the learned potential PET-OMat", "settings": {"functional": "PBEsol", "axes": false}, "run_in": "PBEsol", "by_quantity": ["bulk modulus: PBEsol, Reuss's bound at 300 K, on the crystal relaxed again in that", "Grüneisen parameter, linear thermal expansion: PBEsol, quasi-harmonic to first order, at 300 K, on the crystal relaxed again in that", "heat capacity: PBEsol, quasi-harmonic to first order, at constant pressure, with the electrons' part, if any, at 300 K, on the crystal relaxed again in that", "mean linear thermal expansion: PBEsol, quasi-harmonic to first order, on the crystal relaxed again in that"], "in_general": "Phonons at a few wavevectors are calculated with the crystal pulled and pushed, after relaxing it in the chosen functional. Grüneisen's relation gives the expansion, at the volume of 0 K. Further anharmonicity and magnetic disorder are left out. For 50 simple crystals at 300 K, PBEsol and r²SCAN were typically 5–10% off measurement, and one time in ten a quarter off (Adachi, 2009; Corruccini and Gniewek, 1961; others). The DFT code gives the forces and stresses. Our own scripts take the compliance and the phonons by finite differences, and sum over the modes. Learned potentials, on structures that they relaxed, usually guide the choice of wavevectors and swelling.", "caveats": ["Learned potentials only chose its wavevectors and screened its stability.", "This first-order formula was chosen here over the full quasi-harmonic one because it matched measured expansions better, and this crystal may have been among those compared."]}, "notes": ["In DFT the crystal is stable at the wavevectors that were calculated, near the volume that zero-point motion gives it, and hasn't been tested elsewhere. The electrons are smeared by 0.25 eV, which can hide an instability that comes from states near the Fermi level. The crystal is stable throughout the zone in the learned potentials PET-MAD and PET-OMat, on structures that the potentials relaxed and DFT didn't. Left out are defects, melting and other changes of phase, and any anharmonicity beyond the modes' shift with strain."], "structure": {"cell": {"a": 4.153}, "sites": [["La", "1a", 0, 0, 0], ["B", "6f", 0.2, 0.5, 0.5]], "relaxed_in": "r²SCAN", "starting_structure": "a measured one from the Crystallography Open Database"}, "values": {"mean_linear_thermal_expansion_at_300_K_by_PBEsol_in_10⁻⁶/K": 5.3, "mean_linear_thermal_expansion_from_300_to_1000_K_by_PBEsol_in_10⁻⁶/K": 7.4, "mean_Grüneisen_parameter_at_300_K_by_PBEsol": 1.24, "thermal_pressure_coefficient_at_300_K_by_PBEsol_in_MPa/K": 2.79, "Reuss_bulk_modulus_at_300_K_by_PBEsol_in_GPa": "173.1 (and 180.1 at 0 K without vibrations)", "heat_capacity_at_constant_pressure_at_300_K_by_PBEsol_in_J/(K·mol_of_atoms)": 13.9, "volume_at_300_K_with_vibrations_by_PBEsol_in_Å³_per_atom": "10.19 (and 10.06 without them)", "mean_linear_thermal_expansion_at_300_K_in_the_full_quasi-harmonic_approximation_by_PBEsol_in_10⁻⁶/K": 5.4, "share_of_the_positive_part_of_the_expansion_at_300_K_that_modes_with_a_negative_Grüneisen_parameter_cancel_by_PBEsol_in_%": 0}, "notes_on_the_results": {"notes": ["Thermal expansion, quasi-harmonic to first order, in the DFT code with PBEsol, after relaxing the crystal again in that method, to 10.06 Å³ per atom. The phonons are frozen waves at one special wavevector, in a supercell of 28 atoms, with the crystal pulled and pushed by up to 0.8%. The wavevectors were chosen by the learned potentials PET-MAD and PET-OMat, which give 8.8 and 5.5 × 10⁻⁶/K for the mean coefficient, on structures that the potentials relaxed and DFT didn't. In our tests such a set typically missed a denser one's mean coefficient by 1%, and one time in ten by 4%.", "At 300 K the mean linear coefficient is 5.3 × 10⁻⁶/K. The mean coefficient is 2.6 at 100 K, 4.1 at 200 K, 6.3 at 400 K, 7.0 at 500 K, 7.8 at 700 K, 8.4 at 1000 K and 8.6 at 1300 K, and averages 7.4 from 300 to 1000 K. The modes and the stiffness are kept as at 0 K, so a real crystal's coefficient usually rises further when hot.", "At 300 K the coefficient is the mean Grüneisen parameter, 1.24, times the heat capacity, 2.25 J/(K cm³), over three times the bulk modulus, 174.6 GPa by Reuss's bound, all at the volume that zero-point motion gives at 0 K. The first two multiply to the thermal pressure coefficient, by which the pressure rises at fixed volume: 2.79 MPa/K. The full quasi-harmonic approximation, which lets the crystal soften as it swells and here, as a simplification, takes each frequency as a straight line in the strain, gives 5.4 × 10⁻⁶/K, which is no surer.", "The lowest third of the modes, at 248 cm⁻¹ on average and with 57% of their kinetic energy on B, have a Grüneisen parameter of 1.63, and add 3.7 × 10⁻⁶/K to the mean coefficient. For the middle third (582 cm⁻¹, 100% on B) those are 0.69 and 1.0, and for the highest (964 cm⁻¹, 100% on B) 1.08 and 0.7. In our test, a finer set of wavevectors typically moved such a parameter by under 0.1, but by up to 0.4, and a frequency by up to 6%. No mode at these wavevectors has a negative Grüneisen parameter.", "Zero-point motion changes the static crystal's volume by +1.04%, and warming to 300 K by a further +0.28%, which makes 10.19 Å³ per atom. That takes the bulk modulus from the static crystal's 180.1 GPa to 173.1. The heat capacity at 300 K is 13.8 J/(K·mol of atoms) at constant volume, and 13.9 at constant pressure. Of each, 0.1 is the electrons'.", "The calculated modes' frequencies follow, in cm⁻¹ at the volume of 0 K, with each one's Grüneisen parameter under an even pressure in brackets. At q = (1/4, 1/4, 1/4): 100 (2.79), 2 × 101 (2.33), 2 × 317 (0.91), 397 (0.51), 399 (0.96), 2 × 481 (0.38), 2 × 559 (0.78), 589 (0.59), 2 × 700 (1.13), 703 (1.16), 2 × 833 (0.86), 909 (1.03), 2 × 1129 (1.36), 1212 (1.41). Here q is in the reciprocal axes of the conventional cell."], "on_the_method": {"caveats": ["The wavevectors were chosen by the learned potentials PET-MAD and PET-OMat, which give 8.8 and 5.5 × 10⁻⁶/K for the mean coefficient, on structures that the potentials relaxed and DFT didn't. In our tests such a set typically missed a denser one's mean coefficient by 1%, and one time in ten by 4%.", "For the middle third (582 cm⁻¹, 100% on B) those are 0.69 and 1.0, and for the highest (964 cm⁻¹, 100% on B) 1.08 and 0.7. In our test, a finer set of wavevectors typically moved such a parameter by under 0.1, but by up to 0.4, and a frequency by up to 6%."]}}, "run_times": {"this_calculation": ["PBEsol single point, 10 runs (7 atoms): from 1 s (128 k-points) to 2 s (1,372 k-points) on 4 vCPUs (AMD EPYC), summing to 18 s.", "PBEsol single point, 6 runs (28 atoms, 108 k-points): 5 to 7 s each on 16 vCPUs (AMD EPYC), summing to 34 s.", "PBEsol relaxation (7 atoms, 9×9×9 k-mesh, 5 steps): 4 s on 4 vCPUs (AMD EPYC).", "The learned potential PET-MAD, relaxation, and quasi-harmonic phonons in supercells (7-atom unit cell): 75 s on 4 vCPUs (AMD EPYC).", "The learned potential PET-OMat, relaxation, and quasi-harmonic phonons in supercells (7-atom unit cell): 68 s on 4 vCPUs (AMD EPYC).", "Together these used 20 vCPU-minutes."]}}